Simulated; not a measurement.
{"formula": "NaNi(SO4)F", "space_group": "C2/c", "property": "electric field gradients and quadrupole couplings", "method": {"name": "r²SCAN+U (U = 2.4 eV on Ni)", "program": "our DFT code", "known_error": "In our tests on 74 crystals, none a known magnet or with a U, 83 quadrupole couplings lay typically 10% from the measured ones, but small ones can be far off, and in four salts with nearly degenerate d orbitals Fe's Mössbauer splittings were mostly 1.6 to 3 times too large."}, "notes": ["The gradients are for atoms at rest. Vzz is the tensor's principal value of largest size. A coupling is the size of eQVzz/h, for the isotope's tabulated quadrupole moment Q (Stone, IAEA, INDC(NDS)-0833, 2021). A site's number counts its element's sites in the structure's order.", "The gradient at Ni is less sure than the known error says. In our repeats of gradients over 0.3 × 10²¹ V/m² that passed our other checks, our DFT code's and VASP's sizes differed by over a quarter at 17 of 48 sites of Ni and 12 of 44 of Ir, against 4% of all others.", "The gradients are those of the magnetic state, whose order, uneven filling of the orbitals or slight distortion can give a site a gradient or an asymmetry that the structure's symmetry forbids. Where it makes a site's atoms differ, the largest is given. An NQR line leaves out the hyperfine field of that order, which would split it.", "The remaining notes are on the crystal's structure and ground state.", "In our tests on oxides of divalent Mn or Ni, the gap in r²SCAN with a U was mostly too narrow, by up to 1.8 eV.", "r²SCAN+U can choose the wrong magnetic order, or give one to a crystal that really has none."], "caution": "Some of these results are doubtful; see the notes after them.", "structure": {"cell": {"a": 6.593, "b": 8.536, "c": 7.094, "beta": 114.74}, "sites": [["Na", "4e", 0, 0.3365, 0.25], ["Ni", "4a", 0, 0, 0], ["S", "4e", 0, 0.6824, 0.25], ["O", "8f", 0.1068, 0.2186, 0.6447], ["O", "8f", 0.1682, 0.4206, 0.906], ["F", "4e", 0, 0.0864, 0.25]], "relaxed_in": "r²SCAN+U (U = 2.4 eV on Ni)", "starting_structure": "a calculated one from the Materials Cloud three-dimensional crystals database, as copied in the data set Massive Atomic Diversity"}, "values": {"sites": {"Na": {"Vzz_1e21_V_per_m2": 1.62, "asymmetry": 0.97, "Vzz_axis": "along c", "isotope": "23Na", "quadrupole_coupling_size_MHz": 4.08, "highest_NQR_line_MHz": 2.34}, "Ni": {"Vzz_1e21_V_per_m2": -6.39, "asymmetry": 0.26, "isotope": "61Ni", "quadrupole_coupling_size_MHz": 25.0, "highest_NQR_line_MHz": 12.6}, "S": {"Vzz_1e21_V_per_m2": 0.52, "asymmetry": 0.64, "isotope": "33S", "quadrupole_coupling_size_MHz": 0.873, "highest_NQR_line_MHz": 0.465}, "O1": {"Vzz_1e21_V_per_m2": 14.4, "asymmetry": 0.14, "isotope": "17O", "quadrupole_coupling_size_MHz": 8.9, "highest_NQR_line_MHz": 2.66}, "O2": {"Vzz_1e21_V_per_m2": 14.5, "asymmetry": 0.13, "isotope": "17O", "quadrupole_coupling_size_MHz": 8.99, "highest_NQR_line_MHz": 2.69}, "F": {"Vzz_1e21_V_per_m2": 10.3, "asymmetry": 0.45}}}, "ground_state": {"method": "r²SCAN+U", "program": "our DFT code", "energy_above_hull_meV_per_atom": 0, "magnetic_order": "antiferromagnetic"}, "notes_on_the_results": {"notes": ["Where the asymmetry is near 1, Vzz's sign and axis say little."]}, "run_times": {"this_property": ["Our DFT code, r²SCAN+U single point with electric field gradients (32 atoms, 120 k-points, spin-polarised): 31 s on 16 vCPUs (AMD EPYC)."]}}